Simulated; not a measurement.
{"formula": "YB3O6", "space_group": "Ibam", "property": "point defect", "of": {"defect": "Dy on Y's site"}, "method": {"name": "r²SCAN supercell at one k-point, searched from several starting structures in PBEsol, corrected for its size, and set against HSE06's band edges, with the 4f electrons of Dy held in the core, as many as Dy³⁺ has", "program": "VASP 6.6.1, with our DFT code for the band edges and the permittivity, and pydefect 0.10.1 for the correction", "known_error": "This sort of defect wasn't checked systematically, but donors' levels deeper than 0.1 eV were 0.4 eV from measured ones on average, and anion vacancies' 0.6 eV; any level at which the 4f shell of Dy gains or loses an electron is missing, and so is any charge that needs one; formation energies were 0.5 eV off for Schottky and Frenkel pairs, nearly all in halides, and a like calculation of neutral oxygen vacancies was 0.8 eV off."}, "notes": ["Charges from +2 to −2 were calculated, in a supercell of 80 atoms whose images lie 9.8 Å apart. There, at one mean-value k-point, away from Γ, VASP relaxed 17 defect structures with PBEsol, and then, with r²SCAN, the best at each charge that the defect held. A relaxation stops, often at its first step in the second functional, once it is predicted to gain under 4 meV more in the first or 8 meV in the second, and that gain is counted. One that runs out of steps may have up to 50 meV left. The size correction (after Kumagai and Oba) uses a static permittivity of 7.4 to 8.9 by axis.", "The 4f electrons of Dy are held in the core, so any band edge, level or trapping that they would bring is left out.", "O₂ is taken as no richer than at 1000 K and 1 bar, and all else is at 0 K.", "An electron that might trap itself beside it wasn't sought. Only the nearest neighbours are listed, so longer bonds may be left out. HSE06 often makes so wide a gap too narrow, by a few tenths of an eV or, in the widest, by over 2 eV, so levels may lie further from one edge or both than is given, and one just inside the true gap may be missed. The edges' error also passes into the formation energies of charged states, and of those with a shallow or localised carrier.", "The remaining notes are on the crystal's structure and ground state.", "The gap in r²SCAN is typically 20 to 30% too narrow, by our tests."], "caution": "Some of these results are doubtful; see the notes after them.", "values": {"host_band_gap_eV": 6.93, "stable_charges": [0], "transition_levels": [], "formation_energy_with_fermi_level_at_valence_band_top_eV": {"0": 0.31}, "formation_energy_with_fermi_level_in_mid_gap_eV": 0.31, "growth_for_these_energies": {"favours_the_defect": "most", "chemical_potentials_from_elements_at_0_K_eV": {"Dy": -9.25, "Y": -8.84}, "in_equilibrium_with": ["solid YBO₃ from the Materials Project", "solid YB₅O₉ from the Materials Project", "solid DyB₃O₆ from the Materials Project"]}}, "structure": {"cell": {"a": 6.062, "b": 8.327, "c": 7.759}, "sites": [["Y", "4a", 0, 0, 0.25], ["B", "4b", 0.5, 0, 0.25], ["B", "8j", 0.1199, 0.3142, 0], ["O", "8j", 0.0664, 0.1588, 0], ["O", "16k", 0.1529, 0.3997, 0.1519]], "relaxed_in": "r²SCAN", "starting_structure": "a calculated one from the Materials Project"}, "ground_state": {"method": "r²SCAN", "program": "our DFT code", "energy_above_hull_meV_per_atom": 0, "magnetic_order": "none"}, "notes_on_the_results": {"notes": ["Aligned by the mean electrostatic potential, HSE06's valence-band top lies 0.90 eV below r²SCAN's, and its conduction-band bottom 0.40 eV above r²SCAN's, whose gap is 5.63 eV with the supercell's settings. Unless it is said below, a deep level stays put while those edges move, so its depth changes by that edge's shift.", "At a charge of 0, it has 8 O at 2.36 to 2.41 Å, where Y had 8 O at 2.39 Å. At a charge of +1 the defect has the localised hole. It is shared by two O, which close from 2.36 to 2.21 Å and hold 46% and 32% of its orbital.", "The following capture's numbers are only for information, and aren't settled, since the energy of one of its two charges isn't. At a charge of +1 the defect can capture an electron from the conduction-band bottom, which frees 6.40 eV. The atoms then move, by 2.1 amu^½ Å in mass-weighted distance, and give 1.16 eV to phonons, so the emission peaks at 5.24 eV. Of that relaxation, 0.40 eV is the correction for the cell's size, mostly for the ions' polarisation beyond it. The motion and its forces are only those within the cell. By the forces that set off that motion, the phonons' mean energy is 109 meV, and so the Huang–Rhys factor is 11. That makes the band 0.84 eV wide at half its height in the cold, and 0.85 eV at 300 K. The two states' parabolas cross 5.9 eV up, which is the classical barrier to capture without light. Any error in HSE06's gap passes into these energies.", "A hole traps itself beside it by 0.53 eV, and in the perfect crystal by 0.52 eV, so the defect hardly binds it, and the energy and levels at a charge of +1 aren't counted.", "These numbers aren't settled, and are only for information. With the Fermi level at the valence-band top, the formation energy came out at 0.63 eV at a charge of +2 and −0.22 eV at +1. A localised carrier's energy is from an orbital of the distorted cell without it, and moves with its band edge from r²SCAN to HSE06. Counted from the valence-band top, the runs put the level (+1/0) at 0.53 eV.", "Another form of this crystal is 1 meV per atom lower, so this one may be unstable to a distortion that this supercell can't hold.", "The remaining notes are on the crystal's structure and ground state.", "The crystal's relaxation began in space group C2/c with 20 atoms in the primitive cell, and ended within 0.03 Å of the higher symmetry of space group Ibam."]}, "run_times": {"this_property": ["Our DFT code, r²SCAN single point (20 atoms, 45 k-points): 13 s on 4 vCPUs (Intel Xeon).", "Our DFT code, r²SCAN single point (20 atoms, 6×6×6 k-mesh): 7 s on 16 vCPUs (AMD EPYC).", "Our DFT code, HSE06 single point with band energies (20 atoms, 3×3×3 k-mesh, bands at 1 k-point): 21 s on 16 vCPUs (AMD EPYC).", "Our DFT code, r²SCAN single point with band energies (20 atoms, 100 k-points, bands at 4 k-points): 10 s on 4 vCPUs (Intel Xeon).", "Our DFT code, r²SCAN DFPT Γ-point phonons, permittivity and Born charges with their ground state (20 atoms, 45 k-points, further k-points of its own for the field's response): 19 s on 16 vCPUs (AMD EPYC).", "pydefect, finite-size charge corrections, 19 runs: 2 to 4 s each on 4 vCPUs (AMD EPYC), summing to 52 s.", "Its runs, timed or not, include those on the perfect crystal, and any on an element, but not those behind its hull of competing phases."]}}